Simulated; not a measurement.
{"formula": "CaBi2O4", "space_group": "Pnma", "property": "relaxed structure and formation energy", "method": {"name": "r²SCAN", "program": "dft", "known_error": "On oxides and halides in our tests, it missed measured formation enthalpies by 0.07 eV per atom and volumes by 1% on average. Its competing phases and elements may have used any of our builds. Put on one zero, their energies agreed within 0.13 meV per atom in nine of ten, but about one magnetic run in fifty ended in another state."}, "notes": ["The values with spin–orbit coupling rest on a further run, with no atom moved. All the others leave it out. In our tests on four compounds of Pb, formation energies lay 0.12 eV per atom below measured enthalpies on average without the coupling, and 0.03 below with it.", "The hull is built from a list of measured and predicted phases of these elements, in the same method. Most of those were relaxed by a learned potential and then loosely by DFT, which in a few left the potential's cell as it was.", "Without spin–orbit coupling, which lowers free atoms of Tl, Pb, Bi and Po, the cohesive energy is too high.", "A label such as Bi1 counts that element's sites, in the structure's order.", "The formation energy is relative to fcc Ca, rhombohedral Bi and O₂ molecules.", "With spin–orbit coupling a gap in r²SCAN is usually too narrow, so it needn't be nearer the real one than the gap without."], "caution": "Some of these results are doubtful; see the notes after them.", "values": {"formation_energy_eV_per_atom": -1.761, "energy_above_hull_meV_per_atom": 114, "cohesive_energy_eV_per_atom": 4.33, "band_gap_eV": 2.3, "gap_is_direct": false, "least_direct_gap_eV": 2.42, "density_g_per_cm3": 8.2, "volume_Å3_per_atom": 15.09, "magnetic_order": "none", "formation_energy_with_spin_orbit_eV_per_atom": -1.632, "band_gap_with_spin_orbit_eV": 1.97, "least_direct_gap_with_spin_orbit_eV": 2.13, "dimensions_of_bonding": 3, "is_polar": false, "nearest_neighbours_Å": {"Bi–O": 2.13, "Ca–O": 2.42}, "neighbours": {"Ca": "7 O at 2.42 to 2.70 Å", "Bi1": "7 O (3 at 2.25 to 2.27 and 4 at 2.55 to 2.72 Å)", "Bi2": "5 O (1 at 2.13, 2 at 2.31 and 2 at 2.48 Å) [BiO₅ square pyramid]", "O1": "2 Ca at 2.42 Å and 3 Bi (2 at 2.48 and 1 at 2.72 Å)", "O2": "3 Bi (1 at 2.13 and 2 at 2.68 Å) and 2 Ca at 2.43 Å", "O3": "3 Bi (2 at 2.27 and 1 at 2.55 Å, the nearest two 98° apart) and 2 Ca at 2.70 Å", "O4": "3 Bi (1 at 2.25 and 2 at 2.31 Å) and 1 Ca at 2.51 Å"}, "shortest_distances_of_other_pairs_Å": {"Ca–Bi": 3.39, "Ca–Ca": 3.41, "Bi–Bi": 3.41}, "lowest_mixture_of_other_formulas": [{"formula": "Ca4Bi6O13", "space_group": "Amm2", "share_of_atoms": 0.821, "formation_energy_eV_per_atom": -1.988, "structure_is_from": "the Materials Project"}, {"formula": "Bi2O3", "space_group": "P2_1/c", "share_of_atoms": 0.179, "formation_energy_eV_per_atom": -1.284, "structure_is_from": "the Materials Project"}], "energy_above_that_mixture_meV_per_atom": 102}, "structure": {"cell": {"a": 10.304, "b": 3.409, "c": 12.03}, "sites": [["Ca", "4c", 0.2467, 0.25, 0.1382], ["Bi", "4c", 0.4086, 0.25, 0.3838], ["Bi", "4c", 0.418, 0.25, 0.8875], ["O", "4c", 0.1875, 0.25, 0.5066], ["O", "4c", 0.2524, 0.25, 0.782], ["O", "4c", 0.449, 0.25, 0.5929], ["O", "4c", 0.4772, 0.25, 0.2062]], "relaxed_in": "r²SCAN", "before_relaxation": {"source": "a calculated one from the Alexandria database", "space_group": "Pnma", "cell": {"a": 10.304, "b": 3.451, "c": 12.173}, "sites": [["Ca", "4c", 0.2485, 0.25, 0.1398], ["Bi", "4c", 0.4065, 0.25, 0.3861], ["Bi", "4c", 0.4207, 0.25, 0.8869], ["O", "4c", 0.1824, 0.25, 0.5088], ["O", "4c", 0.2476, 0.25, 0.7839], ["O", "4c", 0.4469, 0.25, 0.5915], ["O", "4c", 0.4772, 0.25, 0.2066]]}}, "notes_on_the_results": {"notes": ["DFT reaches this structure both by itself and after a learned potential has taken the relaxation's first steps. No distortion of lower symmetry was looked for, except any that an order of spins or orbitals brings, so the crystal may be unstable against one.", "Through its 7 O, Ca shares faces with 2 Ca and 1 Bi, edges with 4 Bi, and corners with 10 Bi. Through its 7 O, Bi1 shares a face with 1 Ca, edges with 3 Ca and 6 Bi, and corners with 4 Ca and 2 Bi. Through its 5 O, Bi2 shares edges with 1 Ca and 4 Bi, and corners with 6 Ca and 2 Bi (Bi–O–Bi 128°).", "The crystal lies 114 meV per atom above another structure of this formula, one from the Materials Project in space group C2/c. That structure has a formation energy of −1.875 eV per atom and 17.6 Å³ per atom, and is listed with 56 atoms in its primitive cell. On its own mesh of k-points, that structure's gap is 3.0 eV in r²SCAN. The Materials Project or the COD lists a sample in that space group.", "No moments survive from a start with parallel spins.", "The band gap is indirect, from a point near k = (0, 0.22, 0) to a point near k = (0.22, 0, 0). The least direct gap lies at a point near k = (0.11, 0, 0). Here k is in the reciprocal axes of the conventional cell.", "Without spin–orbit coupling, a wide gap in r²SCAN of an oxide of Bi is typically within about 10% of the measured edge of absorption."]}, "run_times": {"relaxation_and_ground_state": ["The learned potential PET-MAD, first guess at the structure, which DFT may not use (28 atoms): 19 s on 4 vCPUs (AMD EPYC).", "r²SCAN single point, 3 runs (28 atoms): from 18 s (20 k-points) to 43 s (24 k-points, spin-polarised) on 4 vCPUs (Intel Xeon), summing to 1.7 min.", "r²SCAN single point (28 atoms, 108 k-points): 28 s on 16 vCPUs (Intel Xeon).", "r²SCAN relaxation (28 atoms, 24 k-points, 13 steps): 27 s on 16 vCPUs (AMD EPYC).", "r²SCAN relaxation (28 atoms, 12 k-points, 7 steps): 35 s on 4 vCPUs (Intel Xeon).", "r²SCAN single point with band energies, 2 runs (28 atoms, 24 k-points): 18 s (bands at 24 k-points) and 44 s (bands at 68 k-points) on 16 vCPUs (Intel Xeon).", "r²SCAN single point with band energies (28 atoms, 24 k-points, bands at 7 k-points): 30 s on 4 vCPUs (Intel Xeon).", "r²SCAN+SOC single point with band energies, 2 runs (28 atoms, 20 k-points): 23 s (bands at 17 k-points) and 92 s (with a search for the band edges over many further k-points) on 16 vCPUs.", "Together these used 74 vCPU-minutes."]}}